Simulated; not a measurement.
{"formula": "Zr3Sn2Se8", "space_group": "C2/m", "property": "electric field gradients and quadrupole couplings", "method": {"name": "r²SCAN+rVV10", "program": "dft", "known_error": "In our tests on 74 crystals, 83 quadrupole couplings of various elements lay typically 10% from the measured ones, and within 25% four times in five, though small ones can be far off."}, "notes": ["The gradients are for atoms at rest. Vzz is the tensor's principal value of largest size. A coupling is the size of eQVzz/h, for the isotope's tabulated quadrupole moment Q (Stone, IAEA, INDC(NDS)-0833, 2021). A site's number counts its element's sites in the structure's order.", "Spin–orbit coupling is left out, which can move the gradients at and beside Sn. In our tests it moved some heavy elements' by next to nothing, and Bi's in Bi₂Se₃ by over half."], "caution": "The crystal's structure or ground state is in some doubt; see the notes after the results.", "values": {"sites": {"Zr1": {"Vzz_1e21_V_per_m2": 3.24, "asymmetry": 0.48, "Vzz_axis": "towards a neighbouring Se", "isotope": "91Zr", "quadrupole_coupling_size_MHz": 13.8, "highest_NQR_line_MHz": 3.96}, "Zr2": {"Vzz_1e21_V_per_m2": 2.66, "asymmetry": 0.54, "Vzz_axis": "at 79° to its shortest bond (to Se)", "isotope": "91Zr", "quadrupole_coupling_size_MHz": 11.3, "highest_NQR_line_MHz": 3.23}, "Sn": {"Vzz_1e21_V_per_m2": 8.23, "asymmetry": 0.41}, "Se1": {"Vzz_1e21_V_per_m2": 5.24, "asymmetry": 0.46}, "Se2": {"Vzz_1e21_V_per_m2": 7.68, "asymmetry": 0.34}, "Se3": {"Vzz_1e21_V_per_m2": -8.55, "asymmetry": 0.5}}}, "structure": {"cell": {"a": 14.494, "b": 7.68, "c": 6.749, "beta": 107.25}, "sites": [["Zr", "2a", 0, 0, 0], ["Zr", "4h", 0, 0.2623, 0.5], ["Sn", "4i", 0.2513, 0, 0.8341], ["Se", "4i", 0.1093, 0, 0.3982], ["Se", "4i", 0.3835, 0, 0.5614], ["Se", "8j", 0.1119, 0.2426, 0.9013]], "relaxed_in": "r²SCAN+rVV10", "starting_structure": "a calculated one from the Alexandria database"}, "ground_state": {"method": "r²SCAN+rVV10", "program": "dft", "energy_above_hull_meV_per_atom": 82, "magnetic_order": "none"}, "notes_on_the_results": {"notes": ["The remaining notes are on the crystal's structure and ground state.", "At its size, the gap in r²SCAN+rVV10 is typically 20 to 40% too narrow, by our tests, and can be under half the real one."]}, "run_times": {"this_property": ["r²SCAN+rVV10 single point with electric field gradients (13 atoms, 120 k-points): 15 s on 16 vCPUs (AMD EPYC)."]}}